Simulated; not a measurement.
{"formula": "LiCrV(PO4)2(OH)2", "space_group": "P1", "property": "relaxed structure and formation energy", "method": {"name": "r²SCAN+U (U = 1 eV on Cr and 1 eV on V)", "program": "dft", "known_error": "On oxides and halides with a U in our tests, it missed measured formation enthalpies by 0.03 eV per atom and volumes by 1% on average. Its competing phases and elements may have used any of our builds. Put on one zero, their energies agreed within 0.13 meV per atom in nine of ten, but about one magnetic run in fifty ended in another state."}, "notes": ["The hull is built from a list of measured and predicted phases of these elements, in the same method. Most of those were relaxed by a learned potential and then loosely by DFT, which in a few left the potential's cell as it was.", "The energies of the metals with a U, and of O₂, F₂ and Cl₂, each have a shift that is fitted to measured formation enthalpies.", "A label such as H1 counts that element's sites, in the structure's order.", "The relaxed crystal is itself among the listed phases, one from the Materials Project.", "In our tests on oxides, the gap in r²SCAN with a U missed measured ones by 0.5 eV on average, and was about as often too wide as too narrow.", "r²SCAN+U can choose the wrong magnetic order, or give one to a crystal that really has none."], "caution": "Some of these results are doubtful; see the notes after them.", "values": {"formation_energy_eV_per_atom": -2.289, "energy_above_hull_meV_per_atom": 6, "band_gap_eV": 1.15, "gap_is_direct": true, "least_direct_gap_eV": 1.15, "density_g_per_cm3": 3.21, "volume_Å3_per_atom": 10.17, "magnetic_order": "ferromagnetic", "kind_of_order_is_decided_in_this_method": true, "net_moment_μB_per_formula_unit": 4.0, "dimensions_of_bonding": 3, "is_polar": true, "nearest_neighbours_Å": {"H–O": 0.98, "P–O": 1.51, "V–O": 1.86, "Li–O": 1.9, "Cr–O": 1.93}, "neighbours": {"Li": "4 O at 1.90 to 1.99 Å [LiO₄, with angles of 88 to 153°]", "Cr": "6 O at 1.93 to 2.01 Å [CrO₆ octahedron, angles 85 to 93°]", "V": "6 O at 1.86 to 2.01 Å [VO₆ octahedron, angles 85 to 95°]", "H1 and H2": "1 O at 0.98 Å, facing 1 O at 1.80 to 1.94 Å (O–H···O 149 to 162°)", "P1 and P2": "4 O at 1.51 to 1.55 Å", "O1, O2, O5 and O6": "1 P at 1.54 to 1.55 Å and 1 V at 1.86 to 1.98 Å (P–O–V 134 to 151°)", "O3, O8 and O9": "1 P at 1.53 Å, 1 Li at 1.90 to 1.96 Å and 1 Cr at 1.96 to 1.99 Å", "O4": "1 P at 1.51 Å and 1 Cr at 1.93 Å (P–O–Cr 140°)", "O7": "1 H at 0.98 Å, 1 V at 1.91 Å and 1 Cr at 1.98 Å (V–O–Cr 135°)", "O10": "1 H at 0.98 Å, 1 Li at 1.99 Å, 1 Cr at 2.01 Å and 1 V at 2.01 Å"}, "shortest_distances_of_other_pairs_Å": {"Li–Cr": 2.78, "Li–V": 3.54, "Cr–V": 3.59}, "lowest_mixture_of_other_formulas": [{"formula": "CrPO4·H2O", "space_group": "C2/c", "share_of_atoms": 0.529, "formation_energy_eV_per_atom": -2.039, "structure_is_by_analogy": true}, {"formula": "LiVO(PO4)", "space_group": "Pnma", "share_of_atoms": 0.471, "formation_energy_eV_per_atom": -2.584, "structure_is_from": "the Materials Project"}], "energy_above_that_mixture_meV_per_atom": 6}, "structure": {"cell": {"a": 5.211, "b": 5.233, "c": 7.251, "alpha": 106.21, "beta": 109.13, "gamma": 98.6}, "sites": [["Li", "1a", -0.0265, -0.0116, -0.0122], ["Cr", "1a", 0.8041, 0.4169, 0.8661], ["V", "1a", 0.8083, 0.4299, 0.3747], ["H", "1a", 0.1454, 0.4482, 0.2034], ["H", "1a", 0.4821, 0.4692, 0.5531], ["P", "1a", 0.1415, 0.0848, 0.6368], ["P", "1a", 0.4775, 0.7671, 0.1033], ["O", "1a", 0.0565, 0.7802, 0.4881], ["O", "1a", 0.105, 0.2739, 0.5052], ["O", "1a", 0.1676, 0.6958, 0.958], ["O", "1a", 0.4465, 0.1568, 0.7837], ["O", "1a", 0.5044, 0.5832, 0.2387], ["O", "1a", 0.5552, 0.0746, 0.2395], ["O", "1a", 0.6833, 0.4825, 0.5989], ["O", "1a", 0.6729, 0.7327, 0.986], ["O", "1a", 0.9496, 0.1089, 0.758], ["O", "1a", 0.9429, 0.3561, 0.139]], "relaxed_in": "r²SCAN+U (U = 1 eV on Cr and 1 eV on V)", "before_relaxation": {"source": "a calculated one from the Materials Project", "space_group": "P1", "cell": {"a": 5.256, "b": 5.319, "c": 7.382, "alpha": 106.07, "beta": 109.41, "gamma": 98.48}, "sites": [["Li", "1a", 0, 0, 0], ["Cr", "1a", 0.8048, 0.4186, 0.8646], ["V", "1a", 0.8069, 0.4296, 0.3717], ["H", "1a", 0.1541, 0.4679, 0.2068], ["H", "1a", 0.466, 0.4321, 0.5398], ["P", "1a", 0.1363, 0.0804, 0.6383], ["P", "1a", 0.4825, 0.7723, 0.0976], ["O", "1a", 0.0651, 0.7762, 0.5006], ["O", "1a", 0.0906, 0.2542, 0.496], ["O", "1a", 0.1733, 0.6869, 0.9473], ["O", "1a", 0.4415, 0.1665, 0.7871], ["O", "1a", 0.5145, 0.5991, 0.2397], ["O", "1a", 0.5388, 0.0785, 0.2217], ["O", "1a", 0.6716, 0.4679, 0.5901], ["O", "1a", 0.6866, 0.7432, 0.9893], ["O", "1a", 0.9433, 0.1048, 0.757], ["O", "1a", 0.9528, 0.3677, 0.1425]]}}, "notes_on_the_results": {"notes": ["DFT reaches this structure both by itself and after a learned potential has taken the relaxation's first steps. No distortion of lower symmetry was looked for, except any that an order of spins or orbitals brings, so the crystal may be unstable against one.", "Through its 4 O, Li shares edges with 2 Cr, and corners with 1 V and 3 P. Through its 6 O, Cr shares edges with 2 Li, and corners with 2 V and 4 P. Through its 6 O, V shares corners with 1 Li, 2 Cr and 4 P. Through its 4 O, P1 shares corners with 1 Li, 2 Cr and 2 V. Through its 4 O, P2 shares corners with 2 Li, 2 Cr and 2 V.", "The formation energy is relative to bcc Li, Cr's fitted energy, V's fitted energy, H₂ molecules, black P (measured enthalpies usually start from red P or else from white P, which lies higher) and O₂'s fitted energy.", "Another structure of this formula, one from the Materials Project in space group P-1, lies 1 meV per atom above the crystal, which counts as a tie, and has nearly the same volume.", "The gap depends on the magnetic order: on the k-points of the final runs in r²SCAN+U, an order with opposed spins at +0.5 meV per Cr or V atom has a gap about 0.4 eV wider than the given order's.", "Occupations of the d shells' natural orbitals, out of 1 for each spin, with U = 1 eV on Cr and 1 eV on V: Cr, majority 0.98 × 2, 0.97, 0.29, 0.28 and minority 0.23, 0.22, 0.10, 0.08, 0.07; V, majority 0.99, 0.34, 0.30, 0.23, 0.22 and minority 0.29, 0.27, 0.17, 0.16, 0.08.", "The electrons with a U may settle in several states, and this is the lowest that a search found in this cell.", "The band gap is direct, at the zone-boundary point k = (0.5, 0, −0.5). Both edges of the gap belong to the majority spin. The conduction bands are as low at the zone-boundary point k = (0.5, 0, 0), to within 0.01 eV. Here k is in the reciprocal axes of the conventional cell."]}, "run_times": {"relaxation_and_ground_state": ["The learned potential PET-OMat, first guess at the structure, which DFT may not use (17 atoms): 16 s on 4 vCPUs (Intel Xeon).", "r²SCAN+U single point, 23 runs (spin-polarised): from 10 s (17 atoms, 60 k-points) to 3.1 min (68 atoms, 80 k-points) on 16 vCPUs (Intel Xeon), summing to 11 min.", "r²SCAN+U single point, 8 runs (17 atoms, light settings): from 13 s (45 k-points) to 19 s (48 k-points, spin-polarised) on 4 vCPUs (Intel Xeon), summing to 2.3 min.", "r²SCAN+U search for the lowest filling of the orbitals, 3 runs (17 atoms, 18 k-points, spin-polarised, light settings): 29 to 54 s each on 4 vCPUs (Intel Xeon), summing to 2.2 min.", "r²SCAN+U relaxation, 2 runs (17 atoms, spin-polarised): 25 s (45 k-points, 7 steps) and 45 s (72 k-points, 10 steps) on 16 vCPUs (Intel Xeon).", "r²SCAN+U single point with band energies, 2 runs (17 atoms, 320 k-points, spin-polarised): 57 s (bands at 45 k-points) and 87 s (bands at 185 k-points) on 16 vCPUs (Intel Xeon).", "Together these used 4.2 vCPU-hours."]}}